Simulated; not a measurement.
{"defect": "a vacancy of O", "passivant": "F", "place": "2.5 Å into the monoclinic HfO₂ from interface 1, monoclinic HfO₂(001) under amorphous SiO₂", "stack": "monoclinic HfO₂(001) on amorphous SiO₂", "series": ["the passivants of one O vacancy (at O114, a vacancy of O) in a stack of monoclinic HfO₂(001) on amorphous SiO₂, by the passivant", "F at the O vacancy of monoclinic HfO₂ in a stack of monoclinic HfO₂(001) on amorphous SiO₂, by its depth at interface 1, monoclinic HfO₂(001) under amorphous SiO₂"], "model": "The clean cell has 267 atoms and is 11.5 × 11.6 Å in the plane. It repeats 13 Å of monoclinic HfO₂ and 14 Å of amorphous SiO₂, with no vacuum. The periodic stack has 13 Å of monoclinic HfO₂(001), at its own lattice, and 14 Å of amorphous SiO₂, with two abrupt interfaces and no hydrogen. The glass was melted and quenched between the crystal's faces, with springs to keep the crystal whole, on the learned potential NEP89, and then annealed on the learned potential PET-MAD, while a restraint kept the layers from polarising along the normal. This one was chosen from 8 that r²SCAN relaxed, by their energies, gaps, built-in fields and odd coordinations. r²SCAN aged it by keeping whichever of 377 local disturbances lowered it, and relaxed its atoms and its period. It is one model of many possible local structures.", "method": "Plane-wave PAW DFT in our DFT code, with waves that fade out about a cutoff of 510 eV and end at 561, the one k-point (¼, ¼, ¼) and 0.01 eV of Gaussian smearing. The meta-GGA r²SCAN and the screened hybrid HSE06 each relaxed all the atoms, at a fixed lattice. The learned potential PET-MAD, which knows no charge, relaxed 40 starts of the bare defect and 44 with the passivant, and proposed their forms. Rough neutral single points, and then the relaxed states' orbitals, suggested which charges could be stable with the Fermi level between about -0.3 and 5.9 eV on HSE06's scale below. No charge past ±4 was tried, nor past ±2 in a cell that differs from the clean one only by an O atom or an added H. r²SCAN relaxed the likeliest forms, and any that were built by rule, with the charge +2, +1, 0, −1 or −2 when bare and +3, +2, +1 or 0 with the passivant. In each charge that the bare defect or the passivated one held, it also relaxed any new form among the lowest two that another learned potential found from those forms and 32 or more distortions. For the bare and the passivated defect that search had two rounds, whose starts and forms are counted together, repeats included. The second had more and other distortions, and handed up to twice as many forms to r²SCAN. HSE06 relaxed the lowest of them, and further starts. Each charge's lowest state was then solved again with a free spin and a search for lower electronic states. A charge counts only if it stays at the defect, and its periodic images are removed by this study's own solution of Komsa and Pasquarello's model for layered dielectrics. The single points are only of the charges that HSE06 holds. So small a cell can't show a shallow level. A layer's band edges are calculated apart, in the same functional on a k-mesh, and lined up by the potential at its inner atoms. They are the bulk material's, and lack a thin layer's confinement, though a monolayer's are those of the lone sheet. A crystal's have r²SCAN's shift from spin–orbit coupling, which nothing else has, and a glass's lie in the tails of its bands. No energy has vibrations or temperature.", "known_errors": "Against 10 measured activation energies of H₂'s reaction with dangling bonds and of the H's loss, with zero-point terms, HSE06 was 0.35 eV off on average (16% of their size). That missed our marks, but beat predicting no change between like cases. The others' mean misses were: HISS 0.36 eV (17%), r²SCAN 0.39 eV (18%). At the Si and Ge of a channel, its barriers counted from H₂ in the gas were on average 0.33 eV too low (21%), and its energies to free an H atom 0.48 eV too high (18%). Some of the measured barriers count from H₂ dissolved in the oxide, which could move that first error by 0.1 eV (6%) either way. Those are all in Si, SiGe, SiC or SiO₂, and no other material's, passivant's or step's energy was checked. r²SCAN's anharmonic X–H stretches were on average 2.6% from 12 measured ones, some of them on free surfaces. That failed our check, as it did no better between like cases than predicting no change. Against 10 measured levels of dangling bonds at Si and SiC under SiO₂, HSE06 was 0.58 eV off on average (28% of the gap). That failed our check, as it did no better between like cases than predicting no change. On Si its +1/0 levels were on average 0.31 eV too low (28%), and its 0/−1 levels 0.13 eV too high (12%). On SiC those of a C adatom over a second-layer C, which may not be the measured centre, were 2.01 eV too high (62%). Against 46 measured levels of main-group defects in bulk crystals, placed in the middle of such stacks' channels, HSE06 gave a value for 43, and was 0.13 eV off on average (7% of the gap). That missed our marks, but beat predicting no change between like cases. Against 24 measured levels of transition metals placed likewise, HSE06 was 0.18 eV off on average (13% of the gap). That passed our check. Against 9 measured levels in insulators, which are less surely assigned, HSE06 gave a value for 7, and was 0.54 eV off on average (8% of the insulator's calculated gap), mostly too low. That missed our marks, but beat predicting no change between like cases. Against 36 measured valence offsets at insulators, HSE06 was 0.73 eV off on average (36% of their size), mostly too low. That missed our marks, but beat predicting no change between like cases. HSE06's isotropic hyperfine couplings were a median of 22% from 9 measured ones. That missed our marks, but beat predicting no change between like cases. This stack's HSE06 barrier for holes from monoclinic HfO₂ into amorphous SiO₂, as a mean over its interfaces, is 0.44 eV (43%) under the median of 2 laboratories' measurements. A 4×4 k-mesh moved r²SCAN's formation energies of seven defects by up to 0.03 eV (about 1%) in a stack on Si that is 12 Å wide, and a Si vacancy's by 0.18 eV (about 5%) in one of 11 Å. The search for forms had one round unless the method says two, and it can miss a lower one, above all in a glass. After one round, a harder search put some charge over 0.1 eV lower in r²SCAN in 18 of 70 random defects, by 0.55 eV on average (19% of those formation energies) and up to 1.3. After two, a third round did so in 8 of 50 others, by 0.47 eV on average (23% of those formation energies) and up to 1.0. A state with fewer than two unpaired electrons had our DFT code's light search for lower electronic states, and its standard one lowered none of 180 such states. In 139 defects, VASP's r²SCAN levels on the same structures differed by 0.02 eV on average (0.8% of the first layer's HSE06 gap). In 73 cases drawn at random, a wider search from another seed found a passivated form over 0.1 eV lower in r²SCAN for 21, by up to 3.44 eV (74% of its binding energy). In 69 cases, VASP's r²SCAN binding energy on the same structures differed by 0.03 eV on average (0.5%).", "notes": ["The lone interstitial: In HSE06's charge −1 it brings the new bonds Hf23–F268, Hf33–F268 and Hf36–F268. Charge +2 and +1 is lower in part of the gap, with holes in a new bond between two of the stack's anions beside the F.", "With the passivant: None of the other charges that were tried gave HSE06 a deep level in that range. This cell can't show a shallow level."], "conventions": "Edges, levels and orbitals count from each functional's own valence edge of monoclinic HfO₂, where that layer comes nearest to the bare defect, though a lone interstitial inside that layer counts from the edge at its own place. A built-in field makes that edge vary with depth, which moves any energy that changes the charge. A binding energy is what it takes to remove the passivant, and a reaction energy is negative where passivation gives energy off. An energy at an edge or at mid-gap has the Fermi level there in monoclinic HfO₂, and each defect in its lowest held charge. Atoms keep their numbers in the clean stack, added ones follow those, and z runs across the layers. Each near atom is at its periodic image nearest the defect, so a bond may cross the cell's edge. An IAO charge is an atom's charge in our DFT code's intrinsic atomic orbitals.", "band_edges_eV": {"HSE06": {"monoclinic HfO₂": {"valence": 0.0, "conduction": 5.68}, "amorphous SiO₂": {"valence": -0.55, "conduction": 6.92}}, "HISS": {"monoclinic HfO₂": {"valence": 0.0, "conduction": 6.51}, "amorphous SiO₂": {"valence": -0.63, "conduction": 7.92}}, "TASK": {"monoclinic HfO₂": {"valence": 0.0, "conduction": 5.51}, "amorphous SiO₂": {"valence": -0.48, "conduction": 8.02}}, "r²SCAN": {"monoclinic HfO₂": {"valence": 0.0, "conduction": 4.58}, "amorphous SiO₂": {"valence": -0.45, "conduction": 5.91}}, "G₀W₀ from HSE06, in the bulk crystal, on HSE06's scale, with no like correction to the defect's levels": {"known_error": "G₀W₀'s edges aren't shown to be better than the hybrids'. It has no vertex terms or vibrations, its gap of Si is 1.41 eV, or 26% over the 1.12 measured at room temperature, and a start from r²SCAN made seven crystals' gaps 6 to 15% narrower.", "monoclinic HfO₂": {"valence": -0.84, "conduction": 5.76}}}, "binding_energy_eV": {"against a free F atom": {"with both in charge +1": {"HSE06": 6.62, "HISS": 6.88, "r²SCAN": 6.96}, "at the valence edge": {"HSE06": 3.02, "HISS": 2.69, "r²SCAN": 4.15}, "at mid-gap": {"HSE06": 5.86, "HISS": 5.95, "r²SCAN": 6.44}, "at the conduction edge": {"HSE06": 3.61, "HISS": 3.53, "r²SCAN": 4.8}}, "against interstitial F, as found at one place 3.4 Å into the monoclinic HfO₂": {"at the valence edge, with that as the fluoride ion": {"HSE06": 3.68, "r²SCAN": 3.65}, "at mid-gap, with that as the fluoride ion": {"HSE06": 3.68, "r²SCAN": 3.65}, "at the conduction edge, with that as the fluoride ion": {"HSE06": -1.41, "r²SCAN": -0.28}, "at the valence edge, with that in its lowest charge, which in HSE06 is +2": {"HSE06": -1.99, "r²SCAN": 0.48}}}, "reaction_energy_at_mid-gap_eV": {"exchanging atoms with F₂ molecules": {"HSE06": -5.08, "HISS": -5.3, "r²SCAN": -5.59}, "from HF, giving off 1/2 H₂": {"HSE06": -2.17, "HISS": -2.26, "r²SCAN": -2.77}}, "effect on the gap of monoclinic HfO₂": {"bare, it has a deep level in the gap; with the passivant, it has the charge +1 across the gap, as a fixed charge or an ionised donor": ["HSE06", "HISS", "r²SCAN"]}, "lowest_held_charges_as_the_Fermi_level_rises_through_that_gap": {"bare": {"HSE06": ["+2", "0", "−1", "−2"], "HISS": ["+2", "0", "−1", "−2"], "TASK": ["+2", "0", "−1", "−2"], "r²SCAN": ["+2", "0", "−1"]}, "passivated": {"HSE06": ["+1"], "HISS": ["+1"], "r²SCAN": ["+1"]}}, "charge_transition_levels_eV": {"bare": {"+2/+1, which are never the lowest together in HSE06": {"HSE06": 3.6, "HISS": 4.18, "TASK": 3.42, "r²SCAN": 2.81}, "+2/0": {"HSE06": 3.53, "HISS": 4.13, "TASK": 3.35, "r²SCAN": 2.78}, "+1/0, which are never the lowest together in HSE06": {"HSE06": 3.46, "HISS": 4.08, "TASK": 3.27, "r²SCAN": 2.75}, "0/−1": {"HSE06": 5.09, "HISS": 5.83, "TASK": 4.77, "r²SCAN": 4.26}, "−1/−2": {"HSE06": 5.5, "HISS": 6.29, "TASK": 5.16, "r²SCAN": 4.69}}, "passivated": "No deep level was found."}, "agreement_of_the_functionals": {"spread_of_the_binding_energy_at_mid-gap": "0.58 eV, or 10% of HSE06's binding energy", "all_give_the_reaction_with_the_elements_one_sign": true, "all_give_one_effect_on_the_gap": true}, "bare_at_mid-gap_in_HSE06": [{"charge": "+2", "net_spin_moment_mu_B": 0, "atoms": [{"atom": "Hf49", "bonds_angstrom": {"O191": 1.901, "O124": 1.971, "O108": 2.008, "O141": 2.097, "O244": 2.294, "O146": 2.793}, "iao_charge": 1.6, "iao_charge_in_the_clean_stack": 1.58}, {"atom": "Hf33", "bonds_angstrom": {"O89": 1.999, "O92": 2.025, "O52": 2.064, "O108": 2.084, "O79": 2.129, "O70": 2.141}, "iao_charge": 1.51, "iao_charge_in_the_clean_stack": 1.54}, {"atom": "Hf42", "bonds_angstrom": {"O241": 1.881, "O122": 1.971, "O92": 2.028, "O244": 2.119, "O233": 2.146, "O109": 2.561}, "iao_charge": 1.53, "iao_charge_in_the_clean_stack": 1.53}, {"atom": "Hf38", "bonds_angstrom": {"O85": 1.946, "O97": 2.036, "O121": 2.07, "O79": 2.112, "O109": 2.125, "O61": 2.209}, "iao_charge": 1.52, "iao_charge_in_the_clean_stack": 1.54}, {"atom": "Hf43", "bonds_angstrom": {"O129": 1.985, "O93": 2.061, "O253": 2.061, "O111": 2.122, "O133": 2.231, "O141": 2.288}, "iao_charge": 1.62, "iao_charge_in_the_clean_stack": 1.63}, {"atom": "O108", "bonds_angstrom": {"Hf49": 2.008, "Hf33": 2.084, "Hf39": 2.38}, "bond_angles_degrees": [99.1, 103.7, 151.0], "iao_charge": -0.8, "iao_charge_in_the_clean_stack": -0.82}], "distances_across_the_defect_angstrom": {"Hf33–Hf42": 3.69, "Hf33–Hf38": 3.7, "Hf49–Hf42": 3.76, "Hf49–Hf33": 3.96, "Hf42–Hf38": 4.12, "Hf49–Hf38": 4.38}, "new_bonds_angstrom": {"Hf49–O146": 2.79}, "broken_bonds_angstrom": {"Hf43–O108": 3.3}, "largest_move_of_a_host_atom_angstrom": {"within 5 Å": 0.88, "beyond": 0.27}, "localised_orbitals": [{"eV": 5.16, "spin": "both", "filling": 0.0, "share_on_the_near_atoms": 0.73, "largest_shares": {"Hf42": 0.14, "Hf49": 0.13, "O108": 0.11, "O244": 0.07}}], "included_correction_for_periodic_images_eV": 0.12}], "passivated_in_HSE06": [{"charge": "+1", "net_spin_moment_mu_B": 0, "atoms": [{"atom": "F268", "bonds_angstrom": {"Hf49": 2.122, "Hf33": 2.367, "Hf42": 2.377, "Hf38": 2.382}, "bond_angles_degrees": [98.2, 99.6, 103.9, 108.1, 111.2, 131.3], "iao_charge": -0.47}], "new_bonds_angstrom": {"Hf33–F268": 2.37, "Hf38–F268": 2.38, "Hf42–F268": 2.38, "Hf49–F268": 2.12}, "largest_move_of_a_host_atom_angstrom": {"within 5 Å": 0.14, "beyond": 0.09}, "included_correction_for_periodic_images_eV": 0.04, "near_atoms_angstrom": {"F268": [0.0, 0.0, 0.0], "Hf49": [-1.29, -0.91, 1.42], "Hf33": [0.63, -1.54, -1.68], "Hf42": [2.09, 0.15, 1.13], "Hf38": [-0.26, 1.96, -1.33], "O92": [2.25, -0.74, -0.75], "O108": [-0.63, -2.43, -0.12], "O244": [0.41, 0.21, 2.49], "O79": [-0.25, 0.23, -2.57], "O109": [1.61, 2.07, -0.31], "O191": [-2.01, 0.83, 1.75], "O97": [-2.22, 1.53, -0.9], "O121": [-0.63, 2.92, 0.48], "O124": [-2.98, -1.48, 0.6], "O241": [2.54, -1.53, 1.9], "Hf44": [-2.61, 2.47, 0.96], "O70": [-1.06, -2.33, -2.78]}}], "charges_tried_and_not_held_with_the_passivant": {"HSE06": {"0": "an electron lay in the stack's own empty states, wholly or in part"}, "r²SCAN": {"+3": "a hole lay in the stack's own filled states, wholly or in part", "+2": "a hole lay in the stack's own filled states, wholly or in part", "0": "an electron lay in the stack's own empty states, wholly or in part"}}, "run_times": ["r²SCAN relaxation in our DFT code, 45 runs (266 to 268 atoms): 128 to 4,496 s each on 16 vCPUs (AMD EPYC, AMD EPYC 9755, AMD EPYC 9R45, Intel Xeon, Intel Xeon 6975P-C).", "search of the defect's forms with the learned potential PET-MAD, 6 runs (266 to 268 atoms): 150 to 317 s each on 16 vCPUs (AMD EPYC, Intel Xeon).", "r²SCAN single point with a search for lower states in our DFT code, 11 runs (266 to 268 atoms): 174 to 717 s each on 32 vCPUs (AMD EPYC, AMD EPYC 9755, Intel Xeon).", "r²SCAN rough single points on the proposed forms in our DFT code, 13 runs (266 to 268 atoms): 46 to 380 s each on 16 vCPUs (AMD EPYC, AMD EPYC 9R45, Intel Xeon, Intel Xeon 6975P-C).", "relaxations with a learned potential, and not DFT, 20 runs (266 to 268 atoms): 4 to 20 s each on one shared H100.", "HSE06 relaxation in our DFT code, 15 runs (266 to 268 atoms): 351 to 5,145 s each on 32 vCPUs (AMD EPYC, AMD EPYC 9755, Intel Xeon).", "HSE06 single point with a search for lower states in our DFT code (267 atoms): 61 s on one H200.", "HSE06 single point with a search for lower states in our DFT code, 6 runs (266 to 267 atoms): 1,370 to 3,904 s each on 32 vCPUs (AMD EPYC, AMD EPYC 9755, Intel Xeon).", "HISS single point with a search for lower states in our DFT code, 6 runs (266 to 267 atoms): 1,601 to 4,091 s each on 32 vCPUs (AMD EPYC, AMD EPYC 9755, Intel Xeon).", "HISS single point with a search for lower states in our DFT code (267 atoms): 89 s on one H200.", "TASK single point with a search for lower states in our DFT code, 5 runs (266 atoms): 228 to 1,447 s each on 32 vCPUs (AMD EPYC, Intel Xeon).", "TASK single point with a search for lower states in our DFT code (267 atoms): 20 s on one H200.", "HSE06 relaxation in our DFT code (268 atoms): 64 s on one H100.", "HSE06 single point with a search for lower states in our DFT code, 4 runs (268 atoms): 61 to 65 s each on one H100.", "r²SCAN relaxation in our DFT code (267 atoms): 19 s on one H100."]}